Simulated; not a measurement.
{"formula": "Cu2ZnTiS4", "space_group": "I-42m", "property": "lattice thermal conductivity", "of": {"temperature_K": 300}, "method": {"name": "the phonons' Boltzmann equation with three-phonon, four-phonon and isotope scattering, and wave-like tunnelling between branches, on forces from r²SCAN", "program": "The DFT code, phono3py 4.13 and FourPhonon 1.3, with our own scripts for the force constants", "known_error": "In our test of r²SCAN near 300 K on 44 crystals that are bonded in three dimensions, it lay typically 13% above single crystals' measured values and 50% above polycrystals', and one in ten was off by a factor of 2."}, "notes": ["The crystal is taken as perfectly ordered, and any mixing of its elements on one kind of site, as in a solid solution, would usually lower the conductivity, and greatly if their masses differ widely.", "The conductivity is a mean over directions, for the perfect lattice as it is at 0 K, whether or not that survives to this temperature.", "The force constants were fitted to the forces in 140 randomly displaced supercells, with Born charges found by perturbation theory with r²SCAN.", "The strongest bonds set the cubic forces' share, which says little of a loosely held atom.", "The carriers' medians are weighted by the heat that each mode carries, and that of the free path needn't be the product of the other two. These medians follow whichever modes still carry the heat, so more scattering can raise them.", "Branches are counted from the lowest at each wavevector.", "The phonons' mesh has 1,210 wavevectors, and a listed mode's share of the heat is that of all its equivalent wavevectors together. The modes nearest Γ also stand for the longer waves that the mesh misses, so their shares, and those of the lowest frequencies, depend on the mesh. The four-phonon rates are sampled at random, so the lifetime and share of a mode that is scattered mostly that way can be far off.", "Tunnelling between branches is in the conductivity, and is left out of the shares of the heat and of the medians.", "Wavevectors q are in the reciprocal axes of the conventional cell.", "The remaining notes are on the crystal's structure and ground state.", "r²SCAN puts Cu's and Ag's filled d levels too high, so such a compound's gap is typically 0.6 to 1.1 eV too narrow, and can close."], "values": {"conductivity_W_per_m_K": 6.2, "conductivity_by_axis_W_per_m_K": {"a": 6.6, "b": 6.6, "c": 5.5}, "isotopically_pure_conductivity_W_per_m_K": 6.3, "conductivity_in_100_nm_grains_W_per_m_K": 2.9, "conductivity_by_axis_within_one_100_nm_grain_W_per_m_K": {"a": 3.0, "b": 3.0, "c": 2.7}, "frequency_below_which_heat_is_carried_in_100_nm_grains_cm-1": {"50%": 48, "90%": 102}, "percent_of_heat_by_the_lowest_three_branches_in_100_nm_grains": 81, "lattice_thermal_diffusivity_mm2_per_s": 3.1, "isochoric_heat_capacity_MJ_per_m3_K": 1.98, "heat_carriers": {"median_free_path_nm": 110, "median_speed_km_per_s": 2.3, "median_lifetime_ps": 44, "percent_of_heat_capacity_that_carries_half_the_heat": 0.51}, "frequency_below_which_heat_is_carried_cm-1": {"50%": 39, "90%": 67}, "percent_of_heat_by_frequency_cm-1": {"0 to 20": 16, "20 to 30": 19, "30 to 40": 16, "40 to 50": 23, "50 to 60": 13, "60 to 70": 4, "70 to 80": 3, "80 to 90": 1, "90 to 100": 1, "over 100": 5}, "percent_of_heat_by_branch": {"1": 32, "2": 37, "3": 22, "4": 2, "5": 1, "6": 1, "7 to 24": 5}, "modes_that_carry_the_most_heat": [{"branch": 2, "at": "q = (1/11, 0, 0)", "equivalent_wavevectors": 4, "frequency_cm-1": 15, "speed_km_per_s": 2.7, "lifetime_ps": 330, "percent_of_heat": 6.3}, {"branch": 3, "at": "q = (1/11, 0, 0)", "equivalent_wavevectors": 4, "frequency_cm-1": 29, "speed_km_per_s": 5.0, "lifetime_ps": 94, "percent_of_heat": 6.2}, {"branch": 3, "at": "q = (1/11, 0, 1/5)", "equivalent_wavevectors": 8, "frequency_cm-1": 44, "speed_km_per_s": 4.8, "lifetime_ps": 39, "percent_of_heat": 4.5}, {"branch": 1, "at": "q = (1/11, 0, 0)", "equivalent_wavevectors": 4, "frequency_cm-1": 15, "speed_km_per_s": 2.5, "lifetime_ps": 210, "percent_of_heat": 3.6}, {"branch": 3, "at": "q = (1/11, 1/11, 0)", "equivalent_wavevectors": 4, "frequency_cm-1": 43, "speed_km_per_s": 5.1, "lifetime_ps": 54, "percent_of_heat": 3.2}, {"branch": 2, "at": "q = (1/11, 0, 1/5)", "equivalent_wavevectors": 8, "frequency_cm-1": 24, "speed_km_per_s": 2.7, "lifetime_ps": 86, "percent_of_heat": 3.0}, {"branch": 3, "at": "q = (0, 0, 1/5)", "equivalent_wavevectors": 2, "frequency_cm-1": 31, "speed_km_per_s": 4.8, "lifetime_ps": 84, "percent_of_heat": 3.0}, {"branch": 1, "at": "q = (1/11, 0, 1/5)", "equivalent_wavevectors": 8, "frequency_cm-1": 16, "speed_km_per_s": 1.9, "lifetime_ps": 160, "percent_of_heat": 2.9}], "heat_capacity_weighted_anharmonic_linewidth_percent_of_frequency": 2.4, "cubic_forces_at_classical_thermal_displacements_percent_of_harmonic": 23, "four_phonon_percent_of_heat_carrying_phonons_scattering": 22, "tunnelling_percent_of_conductivity": 2}, "structure": {"cell": {"a": 5.353, "c": 10.512}, "sites": [["Cu", "4d", 0, 0.5, 0.25], ["Zn", "2a", 0, 0, 0], ["Ti", "2b", 0, 0, 0.5], ["S", "8i", 0.2464, 0.2464, 0.3727]], "relaxed_in": "r²SCAN", "starting_structure": "a calculated one from the Alexandria database"}, "ground_state": {"method": "r²SCAN", "program": "dft", "energy_above_hull_meV_per_atom": 37, "magnetic_order": "none"}, "notes_on_the_results": {"notes": ["The conductivity would be 29% higher without four-phonon scattering, and unchanged in the relaxation-time approximation.", "Our own correction for the longest sound waves, which phono3py's mesh samples poorly, gives 16% of the conductivity.", "The grains' walls are taken to scatter every phonon. The conductivity in grains includes 0.12 W/(m K) of tunnelling, which was calculated again with the walls' scattering added to the modes' widths. The values by axis within one grain include tunnelling.", "By the fitted force constants, the lowest optical mode at Γ is 76 cm⁻¹, moving the atoms mostly along c, with 88% of its kinetic energy on Cu and 12% on S; and the lowest mode of the waves that double the cell, at q = (1/2, 1/2, 0), is 50 cm⁻¹, with 41% of its kinetic energy on Cu, 34% on Zn and 24% on S. A mode can be low because its atoms are heavy, so these shares needn't show which atom is held most loosely.", "A separate calculation of its harmonic spectrum, by frozen waves, found no imaginary mode at its own wavevectors."]}, "run_times": {"this_property": ["Drawing of randomly displaced supercells: 2 s on 4 vCPUs (AMD EPYC).", "r²SCAN single point, 46 runs: from 7 s (24 atoms, 32 k-points) to 30 s (40 atoms, 12 k-points) on 16 vCPUs, summing to 8.6 min.", "r²SCAN single point, 98 runs: from 12 s (24 atoms, 12 k-points) to 67 s (40 atoms, 9 k-points) on 4 vCPUs (Intel Xeon), summing to 50 min.", "r²SCAN DFPT permittivity and Born charges with their ground state (8 atoms, 147 k-points, further k-points of its own for the field's response): 21 s on 16 vCPUs (Intel Xeon).", "phono3py and FourPhonon, phonon Boltzmann transport with three-phonon scattering and randomly sampled four-phonon processes, after a fit of force constants to given forces (8 atoms, 1,210 three-phonon q-points): 2.7 min on 16 vCPUs (AMD EPYC).", "Together these used 6.5 vCPU-hours."]}}